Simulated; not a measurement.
{"film": "Ni2Si", "face": "δ-Ni₂Si(100)", "precursor": "Ni(EtCp)2", "co_reactants": ["Si2Cl6", "H2"], "abbreviations": {"EtCpH": "1-ethylcyclopentadiene, C7H10", "EtCp": "ethylcyclopentadienyl, C7H9"}, "about": "A calculated cycle of thermal atomic layer deposition (ALD), in growth on one face of the film itself, so it says nothing of nucleation on another material. Its values are calculated, and use a measurement only where they say so. The precursor and the process may never have been tried, and volatility wasn't calculated. * marks an adsorbed species, (g) a gas and (s) a solid. Formulas show which atoms are joined, and no multiple bonds.", "caveat": "In rev-vdW-DF2's tests of this slab with Cl, CO and an adatom, a finer k-mesh than the energies' moved an energy of adsorption by up to 0.007 eV (0.5%), a wider cell (where the site was the same) by 0.009 eV (0.7%), and more held layers by 0.07 eV (5.0%), where the percentages are of those energies' mean size. The film is taken to be this form of the crystal, though it may grow in another, or be amorphous.", "series": ["Thermal ALD on δ-Ni₂Si(100) with Si2Cl6 and then H2, in which the metal's precursor changes", "Thermal ALD on δ-Ni₂Si(100) from Ni(EtCp)2, in which the co-reactant changes", "Thermal ALD from Ni(EtCp)2 and Si2Cl6 and then H2, in which the film or its face changes"], "conditions": "Ni(EtCp)2 at 10 Pa for 2 s, then Si2Cl6 at 100 Pa for 10 s, then H2 at 100 Pa for 10 s, each followed by 5 s in vacuum.", "method": {"slab": "The slab was cut from the crystal at rev-vdW-DF2's lattice (a = 5.016, b = 3.715, c = 7.040 Å), and is 6.9 Å thick, with its lowest 44% of atoms held and Ni outermost. In rev-vdW-DF2 it had the lowest surface energy, by only 1 to 3%, of 57 endings of 9 low-index faces that aren't polar, each in its smallest cell, at chemical potentials midway between those of the film's equilibria with its two neighbouring solids.", "dft": "Plane-wave PAW DFT in our DFT code. Each adsorbed fragment and each step was calculated alone on a slab about 11 to 14 Å wide. Learned potentials proposed poses and paths, and rev-vdW-DF2 gave the structures and the adsorbates' harmonic vibrations. r²SCAN+rVV10, optB88-vdW and RPBE are single points on those. optB88-vdW is close kin to rev-vdW-DF2, so their agreement shows little. RPBE has no dispersion, and can leave a molecule unbound on those structures, which acts as a false barrier to its landing, so its kinetics means little for bulky precursors.", "network": "The steps were listed by rule: the loss of each ligand, the scissions of small fragments, chosen transfers of H and of ligands, and the ways to volatile products. A step outside that list may be faster. A metal complex or silane that any of our cycles doses is taken only in the pose in which it lands, even where a step makes it on the face. Some have a form that is lower by 0.2 to about 2 eV, so such a step can be far too slow. A larger ligand breaks down only by the one or two routes that a rough search with the learned potential PET-MAD found easiest, and takes H in one order. That choice matters: for one Ru precursor, adding other cycles' carbon fragments cut the growth 7 to 600 times, and the precursor's own deposition thousands of times.", "rates": "Harmonic transition-state theory, on the adsorbates' own modes less a saddle's lowest, with those under 50 cm⁻¹ raised to that, and ideal gases with their full entropy. There's no tunnelling, and equivalent paths count once. Diffusion and a molecule's landing in its adsorbed state are assumed to have no barrier. An atom joins or leaves a solid, with no barrier, as a bare adatom. On a flat face a lone one usually lies well above the solid, so the last ligand may leave more easily at a real step or island. A metal atom can also do so with one of the face's O, as at a kink, and in a further run with one halogen. Either can give etching, which may or may not be real. Where DFT's layers of a compound film's own elements, or of Al or Zn, gather into islands, atoms also pass straight between those and the solids, which can speed etching as well as growth, though a step's values are a lone adatom's. Other atoms first have to leave theirs.", "simulation": "Our own mean-field rate equations, with 15 sites a nm² and nothing fitted to measurements, ran from the clean face for up to 100 cycles. Residues can go on building up for thousands, so even a growth that isn't marked as still changing may later fall, or stop. By-products never return, one with a metal, Si or B but no C or H leaves no faster than its vapour pressure in that functional allows (where it isn't also a reactant, and the calculated solids and 100 Pa of O2 can make it up; RPBE's is often many powers of ten above the others', and can give false etching), and the face keeps its structure. In a cycle, residues stay on top and block the face, and a solid that their chemical potentials favour is only noted. The precursor was also run by itself, on the steps that all its cycles on this face share, and once more with its metal's carbides, nitrides, oxides and phosphides free to grow and one atomic layer of the film within reach. Any carbon of its own can also become graphite, with no barrier, in a third such run, and in no other. In those three its own O, and its N except on a nitride, are crowded as its other fragments are. No other solid has a surface of its own, so the model can miss the growth of an oxide that ends a real window. The cycles ended sooner only where they repeated exactly, or were very slow to integrate. Any others are marked as still changing if their deposit varied by over 5% plus 0.005 atoms a nm² in the last 30, unless they swing. A swing's mean can depend on the time steps. The metal and each calculated compound of the film's two elements can grow, with no barrier to nucleation or to mixing, though a bare metal atom reaches a compound only through its pure solid, and one atomic layer of the earlier film can react in each cycle, or in the whole of a reactant's run by itself. Many windows rest on that depth. Si or B that nothing takes up stays adsorbed, so its dose limits itself by assumption. Bare foreign adatoms that are under 1e-20 a site name no solid, unless the face also holds islands of them, or bare carbon chains.", "crowding": "A fragment's binding weakens as in DFT's layers of it, or of one with the same two or more atoms other than H, and steeply beyond the densest, which a small cell can make too sharp for a large ligand. Any other, and NH3, is raised by the layer's spreading pressure times its van der Waals footprint, and if it's volatile by at most its binding. Any attraction in DFT's layers is left out, unless single atoms gather into islands. A gas with a calculated vapour pressure counts as volatile above 1e-4 Pa, a sharp switch that can itself start or stop the growth. Only this cycle's own layers lend their curves, so another cycle on this face may crowd the same fragment differently. A molecule that may lie on top of the layer takes almost no room, so one that evaporates slowly can pile up past a layer. A metal complex's saddle is raised as its reactants are, and any other by the mean of its two sides. There are no hydrogen bonds between unlike species, so NH3 and H2O are hindered too much. In 5678 of our rev-vdW-DF2 calculations of a fragment or a saddle in a layer of another, made after this rule was chosen, the mean rise was 0.52 eV, and 0.80 eV by this rule, whose mean error was 0.50 eV (77% of the rises' mean size). 40% of those layers were of O, CO, Cl or F, and 75% on pure metals. A full layer can jam, since a step's products need their whole size in it, which can give a false lack of growth. Growth can be very sensitive to those sizes: making one residue 7% smaller cut one cycle's a hundredfold, and giving fragments that differ only in H their own sizes, in place of one, moved some onsets by over 200 K, in several functionals alike. The model also assumes that H crowds only H, that bare metal atoms crowd only each other, that a co-reactant's own O, N, halogen, Si, B, Al or Zn species crowd only each other (but for O beside a halide or oxide precursor), and that all the rest crowd each other. In DFT's layers those groups do crowd each other. The assumption stands in for a real layer's defects and for reactions on top of it, so the groups' amounts can add up to more than a real face holds. One further run has a single group. Where a layer was calculated in two cells, and its lone fragment binds more strongly in the wider one than in the narrower, that gain is left out, as is any smaller repulsion."}, "checks_against_measurements": ["This model missed our pass mark against published processes (70% of each outcome right, and temperatures within 50 K, better than guessing their median and 75% in order). So did an earlier version, whose cases guided its changes. It ran at its own doses, on flat faces, and is fitted to no case, but wasn't built blind to any. Growth counted, self-limited or not, at any temperature that the paper tried, unless one foreign solid stayed favoured. The figures are rev-vdW-DF2's. Its new cases are too few for a pass. Of 6 processes that grew the metal, it grew it in 3, but all of those are just old cases with one more dose. In 6 that grew an oxide or a nitride, it grew no metal, but nothing else either. For 7 precursors, its temperatures of decomposition were a mean 219 K from the published ones (42% of the absolute temperature; +162 K with its sign), or 120 K (23%; +40 K) if their carbon can become graphite, against 85 K for guessing their median. Many of the published ones are only upper bounds, and one is disputed. On the old cases, which are no test of the changes, it grew the metal in 19 of the 24 that did (RPBE in 4, and rev-vdW-DF2 in 2 if every adsorbate crowds every other), and wrongly in 3 of the 11 that didn't. It was off by 78 K (16%; +58 K) in 18 lowest reported temperatures of growth, against 47 K for guessing, and by 267 K (50%; +255 K) in 8 of decomposition, or 126 K (24%; +37 K) with graphite, against 86 K. Temperatures outside 50 to 650 °C count as those ends, and without graphite 9 of the 15 precursors didn't decompose below 650 °C. Most of the processes that grew the metal burn the ligands of Ru, Rh or Ir, and none confirms the model's growth from a chloride, or of a silicide or an aluminide.", "Against the tabulated enthalpies of 26 whole reactions of 12 precursors (halides, carbonyls and RuO₄), for each molecule of precursor, the mean absolute error was 1.57 eV (47% of the mean size) in rev-vdW-DF2, 1.59 (47%) in r²SCAN+rVV10, 1.94 (57%) in optB88-vdW and 1.76 (52%) in RPBE. Every one was too far uphill in every method, so the methods' spread doesn't show this error. VASP repeated three of them in all but RPBE, and was a further 0.05 to 0.36 eV uphill (2% to 13% of the error). In rev-vdW-DF2, 93 differences between them of over 0.3 eV (5.1 on average) were 15% off, and 95% had the right sign. So rev-vdW-DF2 missed our pass mark (0.5 eV and 15%). For 3 that burn two precursors' ligands, the mean absolute error was 5.53 eV (8.9% of the mean size) in rev-vdW-DF2, 4.46 (7.1%) in r²SCAN+rVV10, 5.67 (9.1%) in optB88-vdW and 4.88 (7.8%) in RPBE. So rev-vdW-DF2 missed our pass mark (the same).", "Against 15 barriers of small molecules on Ru, Rh, Ir and NiAl, derived from measurements (three are those of functionals that match molecular beams, one of them RPBE), the mean absolute error was 0.41 eV (46% of the mean size) in rev-vdW-DF2, 0.50 (55%) in r²SCAN+rVV10, 0.35 (39%) in optB88-vdW and 0.16 (18%) in RPBE. On average rev-vdW-DF2 put the 7 from the gas 0.56 eV (77%) too low, the 5 splittings on the surface 0.29 eV (31%) too low and the 3 recombinations 0.28 eV (22%) too high. In rev-vdW-DF2, 29 differences between them of over 0.2 eV (0.87 on average) were 58% off, and 86% had the right sign. So rev-vdW-DF2 missed our pass mark (0.2 eV and 25%, with differences under 50% off and 85% right in sign). RPBE met it. Trends between faces are barely tested. No measured case had a halogen, a precursor or a large ligand, or was on Mo or a silicide.", "Against 9 binding energies of H, O and small molecules on Ru, Rh and Ir, derived from measurements, the mean absolute error was 0.33 eV (29% of the mean size) in rev-vdW-DF2, 0.49 (43%) in r²SCAN+rVV10, 0.33 (29%) in optB88-vdW and 0.29 (25%) in RPBE. In rev-vdW-DF2, all of them were too strong. RPBE's error is mostly that of NH₃ and two alkanes, which it binds too weakly or not at all. In rev-vdW-DF2, 7 differences between them of over 0.2 eV (0.61 on average) were 25% off, and 100% had the right sign. So rev-vdW-DF2 missed our pass mark (0.2 eV and 25%, with differences under 50% off and 85% right in sign). Trends between faces are barely tested. No measured case had a halogen, a precursor or a large ligand, or was on Mo or a compound."], "this_network": {"fragments": 79, "steps": {"with a saddle": 101, "with an estimated top": 4, "dropped, since a fragment of theirs falls apart by itself": 1}, "layers": 13}, "how_steps_are_given": "Each functional's list is the reaction energy and the barrier (electronic, in eV), and log10 of the rate constant per second at 200, 300 and 400 °C. All are for the bare face, and count from reactants that lie apart, so crowding changes them. A rate is the constant times each reactant's coverage, and a landing's is for one site at its dose's pressure. The bonds and the prefactor are rev-vdW-DF2's, and the prefactor goes with the electronic barrier at 300 °C. The lists of fastest steps rank only scissions, chosen transfers and desorption, and not additions or most other reverse steps, which may be faster.", "cycle": {"simulation": "rev-vdW-DF2's at 125 °C", "outcome": "self-limited growth", "its last cycle's balance for each Ni atom, to two figures, without traces but with side reactions, which an endless supply of gas can make huge": "Ni(EtCp)2(g) + 0.26 Si2Cl6(g) + 1.6 H2(g) → 0.015 Ni3Si2(s) + 0.47 Ni2Si(s) + 1.9 EtCpH(g) + 0.1 cyclo[C(CHCH3)CHCHCHCH](g) + 1.6 HCl(g)", "route": "One closed route along that cycle's net flows, for one unit of Ni2Si. Others run beside it, so its net reaction needn't be the balance.", "net": {"reaction": "2 Ni(EtCp)2(g) + 1/2 Si2Cl6(g) + 7/2 H2(g) → Ni2Si(s) + 4 EtCpH(g) + 3 HCl(g)", "electronic energy, and free energy at 200, 300 and 400 °C with each gas at 1 bar, in eV": {"rev-vdW-DF2": [-1.27, -1.99, -2.18, -2.38], "r²SCAN+rVV10": [-0.48, -1.2, -1.4, -1.59], "optB88-vdW": [-0.91, -1.63, -1.83, -2.02], "RPBE": [-1.77, -2.49, -2.69, -2.88]}, "agreement": "The functionals agree on the sign at 300 °C, where they differ by up to 1.29 eV, or 64% of its mean size.", "by_other_methods": {"about": "Enthalpy at 298 K, partly from measurement. The gases and the solid's free atoms are in each method, in Gaussians, with rev-vdW-DF2's vibrations. The atoms condense by their elements' measured enthalpies of sublimation (CRC Handbook, 2000), and a compound forms from its elements in rev-vdW-DF2. It has no spin–orbit coupling, whose lowering of a heavy atom would put deposition further downhill. No rate or simulation uses it. Against the tabulated enthalpies of 12 reductions of gaseous halides and oxides by H₂, the mean absolute error was 0.46 eV (20% of the mean size) in ωB97M-V, 0.55 (23%) in ωB97M(2) and 0.35 (15%) in CCSD(T). So ωB97M-V missed our pass mark (0.5 eV and 15%). On the 26 reactions by which the slabs' methods were checked, the mean absolute error was 0.72 eV (21% of the mean size) in ωB97M-V, 0.85 (25%) in ωB97M(2) and 0.32 (9.4%) in CCSD(T). On the 3 that burn ligands, the mean absolute error was 1.68 eV (2.7% of the mean size) in ωB97M-V, 1.68 (2.7%) in ωB97M(2) and 0.32 (2.1%) in CCSD(T) (on the 1 that gave a value). No scored case had Rh or Ir. The double hybrid ωB97M(2) can break down on Ni and Co complexes: it gives 4.0 eV for Ni(CO)4 → Ni + 4 CO, over twice CCSD(T)'s 1.9. No scored case had Co.", "enthalpy_at_25_°C_eV": {"ωB97M-V": -1.01, "ωB97M(2)": 0.87}}}, "doses": [{"dose": "Ni(EtCp)2", "sum": "2 Ni(EtCp)2(g) + Si* → Ni2Si(s) + 4 cyclo[C(CHCH2)CHCHCHCH]* + 4 H2(g)", "steps": [{"step": "Ni(EtCp)2(g) → Ni(EtCp)2*", "times": "2", "rev-vdW-DF2": [-2.1, 0.0, 3.7, 3.7, 3.6], "r²SCAN+rVV10": [-2.01, 0.0, 3.7, 3.7, 3.6], "optB88-vdW": [-2.1, 0.0, 3.7, 3.7, 3.6], "RPBE": [-0.35, 0.0, 0.2, -0.3, -0.6]}, {"step": "Ni(EtCp)2* → Ni(cyclo[C(CHCH3)CHCHCHCH])(EtCp)* + H*", "times": "2", "rev-vdW-DF2": [-2.4, 0.61, 7.2, 8.1, 8.8], "r²SCAN+rVV10": [-2.62, 0.62, 7.2, 8.1, 8.8], "optB88-vdW": [-2.1, 0.68, 6.5, 7.6, 8.3], "RPBE": [-1.24, 0.57, 7.6, 8.5, 9.1], "bonds_at_the_saddle": "C–H 1.54 Å", "log10_prefactor": 13.5}, {"step": "Ni(cyclo[C(CHCH3)CHCHCHCH])(EtCp)* → Ni(EtCp)* + cyclo[C(CHCH3)CHCHCHCH]*", "times": "2", "rev-vdW-DF2": [-0.22, 7.1, 8.1, 8.8], "r²SCAN+rVV10": [-0.23, 0.54, 7.2, 8.2, 8.8], "optB88-vdW": [-0.23, 0.56, 7.0, 8.0, 8.7], "RPBE": [-0.38, 0.69, 5.6, 6.8, 7.7], "bonds_at_the_saddle": "Ni–C 2.34 Å", "log10_prefactor": 12.9}, {"step": "Ni(EtCp)* → Ni(cyclo[C(CHCH3)CHCHCHCH])* + H*", "times": "2", "rev-vdW-DF2": [-0.26, 0.24, 11.2, 11.5, 11.7], "r²SCAN+rVV10": [-0.21, 0.28, 10.7, 11.1, 11.4], "optB88-vdW": [-0.26, 0.27, 10.8, 11.2, 11.5], "RPBE": [-0.14, 0.32, 10.2, 10.7, 11.0], "bonds_at_the_saddle": "C–H 1.55 Å", "log10_prefactor": 13.5}, {"step": "Ni(cyclo[C(CHCH3)CHCHCHCH])* → Ni* + cyclo[C(CHCH3)CHCHCHCH]*", "times": "2", "rev-vdW-DF2": [0.54, 0.96, 3.2, 4.9, 6.2], "r²SCAN+rVV10": [0.65, 1.02, 2.5, 4.4, 5.7], "optB88-vdW": [0.52, 0.91, 3.7, 5.4, 6.6], "RPBE": [0.48, 0.91, 3.8, 5.4, 6.6], "bonds_at_the_saddle": "Ni–C 2.69 Å", "log10_prefactor": 13.4}, {"step": "cyclo[C(CHCH3)CHCHCHCH]* → cyclo[C(CHCH2)CHCHCHCH]* + H*", "times": "4", "rev-vdW-DF2": [0.17, 0.73, 6.0, 7.1, 8.0], "r²SCAN+rVV10": [0.15, 0.69, 6.4, 7.5, 8.3], "optB88-vdW": [0.19, 0.78, 5.4, 6.7, 7.6], "RPBE": [0.21, 0.81, 5.1, 6.4, 7.4], "bonds_at_the_saddle": "C–H 1.63 Å", "log10_prefactor": 13.6}, {"step": "2 H* → H2*", "times": "4", "rev-vdW-DF2": [-0.04, 0.4, 9.3, 10.1, 10.7], "r²SCAN+rVV10": [-0.05, 0.37, 9.7, 10.4, 10.9], "optB88-vdW": [-0.09, 0.4, 9.4, 10.2, 10.7], "RPBE": [-0.01, 0.47, 8.7, 9.6, 10.2], "bonds_at_the_saddle": "H–H 1.59 Å", "log10_prefactor": 13.7}, {"step": "H2* → H2(g)", "times": "4", "rev-vdW-DF2": [0.58, 0.58, 9.0, 9.9, 10.6], "r²SCAN+rVV10": [0.73, 0.73, 7.4, 8.6, 9.5], "optB88-vdW": [0.52, 0.52, 9.7, 10.5, 11.1], "RPBE": [0.37, 0.37, 11.2, 11.7, 12.1], "log10_prefactor": 15.0}, {"step": "Ni* → Ni(s)", "times": "2", "reaction_energy_eV": {"rev-vdW-DF2": -0.06, "r²SCAN+rVV10": -0.2, "optB88-vdW": -0.02, "RPBE": 0.08}}, {"step": "1/2 Ni(s) + Si* → 1/2 NiSi2(s)", "times": "4", "reaction_energy_eV": {"rev-vdW-DF2": -0.05, "r²SCAN+rVV10": -0.16, "optB88-vdW": -0.03, "RPBE": 0.04}}, {"step": "2/3 NiSi2(s) → 1/3 Ni2Si(s) + Si*", "times": "3", "reaction_energy_eV": {"rev-vdW-DF2": -0.32, "r²SCAN+rVV10": -0.2, "optB88-vdW": -0.32, "RPBE": -0.39}}]}, {"dose": "Si2Cl6", "sum": "1/2 Si2Cl6(g) → SiCl3*", "steps": [{"step": "Si2Cl6(g) → Si2Cl6*", "times": "1/2", "rev-vdW-DF2": [-1.1, 0.0, 4.7, 4.7, 4.6], "r²SCAN+rVV10": [-1.34, 0.0, 4.7, 4.7, 4.6], "optB88-vdW": [-1.19, 0.0, 4.7, 4.7, 4.6], "RPBE": [0.27, 0.27, -3.3, -2.6, -2.0]}, {"step": "Si2Cl6* → 2 SiCl3*", "times": "1/2", "note": "Its top isn't a converged saddle, but is held where a learned potential's was.", "rev-vdW-DF2": [-2.08, 0.31, 9.7, 10.3, 10.7], "r²SCAN+rVV10": [-2.19, 0.42, 8.5, 9.3, 9.8], "optB88-vdW": [-1.97, 0.37, 9.1, 9.8, 10.2], "RPBE": [-1.87, 0.57, 7.0, 8.0, 8.7], "log10_prefactor": 13.0}]}, {"dose": "H2", "sum": "4 cyclo[C(CHCH2)CHCHCHCH]* + SiCl3* + 15/2 H2(g) → 4 EtCpH(g) + 3 HCl(g) + Si*", "steps": [{"step": "SiCl3* → SiCl2* + Cl*", "rev-vdW-DF2": [-0.22, 0.22, 10.3, 10.7, 10.9], "r²SCAN+rVV10": [-0.31, 0.11, 11.4, 11.6, 11.7], "optB88-vdW": [-0.08, 0.37, 8.7, 9.3, 9.8], "RPBE": [-0.03, 0.39, 8.4, 9.1, 9.6], "bonds_at_the_saddle": "Si–Cl 2.92 Å", "log10_prefactor": 12.6}, {"step": "SiCl2* → SiCl* + Cl*", "rev-vdW-DF2": [-0.13, 0.1, 11.6, 11.8, 11.9], "r²SCAN+rVV10": [-0.01, 0.17, 10.9, 11.2, 11.4], "optB88-vdW": [-0.16, 0.09, 11.8, 11.9, 12.0], "RPBE": [-0.35, 0.09, 11.7, 11.9, 12.0], "bonds_at_the_saddle": "Si–Cl 2.75 Å", "log10_prefactor": 12.7}, {"step": "H2(g) → H2*", "times": "15/2", "rev-vdW-DF2": [-0.58, 0.0, 5.8, 5.7, 5.7], "r²SCAN+rVV10": [-0.73, 0.0, 5.8, 5.7, 5.7], "optB88-vdW": [-0.52, 0.0, 5.8, 5.7, 5.7], "RPBE": [-0.37, 0.0, 5.8, 5.7, 5.7]}, {"step": "SiCl* → Cl* + Si*", "rev-vdW-DF2": [-0.21, 0.32, 8.9, 9.5, 9.9], "r²SCAN+rVV10": [-0.26, 0.32, 9.0, 9.6, 10.0], "optB88-vdW": [-0.17, 0.35, 8.6, 9.2, 9.7], "RPBE": [0.03, 0.52, 6.8, 7.8, 8.4], "bonds_at_the_saddle": "Si–Cl 2.28 Å", "log10_prefactor": 12.3}, {"step": "H2* → 2 H*", "times": "15/2", "rev-vdW-DF2": [0.04, 0.44, 9.3, 10.0, 10.5], "r²SCAN+rVV10": [0.05, 0.41, 9.6, 10.2, 10.7], "optB88-vdW": [0.09, 0.48, 8.9, 9.6, 10.2], "RPBE": [0.01, 0.48, 8.9, 9.7, 10.2], "bonds_at_the_saddle": "H–H 1.59 Å", "log10_prefactor": 13.9}, {"step": "cyclo[C(CHCH2)CHCHCHCH]* + H* → cyclo[C(CHCH3)CHCHCHCH]*", "times": "4", "rev-vdW-DF2": [-0.17, 0.56, 6.7, 7.7, 8.5], "r²SCAN+rVV10": [-0.15, 0.53, 7.0, 8.0, 8.7], "optB88-vdW": [-0.19, 0.59, 6.3, 7.4, 8.2], "RPBE": [-0.21, 0.6, 6.3, 7.4, 8.2], "bonds_at_the_saddle": "C–H 1.63 Å", "log10_prefactor": 12.7}, {"step": "cyclo[C(CHCH3)CHCHCHCH]* + H* → (EtCp)*", "times": "4", "rev-vdW-DF2": [0.07, 0.62, 6.2, 7.4, 8.3], "r²SCAN+rVV10": [0.08, 0.62, 6.2, 7.4, 8.2], "optB88-vdW": [-0.04, 0.63, 6.1, 7.3, 8.2], "RPBE": [-0.12, 0.65, 5.9, 7.2, 8.0], "bonds_at_the_saddle": "C–H 1.67 Å", "log10_prefactor": 12.9}, {"step": "(EtCp)* + H* → EtCpH*", "times": "4", "rev-vdW-DF2": [-0.24, 0.59, 6.7, 7.8, 8.6], "r²SCAN+rVV10": [-0.22, 0.58, 6.9, 7.9, 8.7], "optB88-vdW": [-0.29, 0.62, 6.4, 7.6, 8.4], "RPBE": [-0.23, 0.62, 6.5, 7.6, 8.4], "bonds_at_the_saddle": "C–H 1.43 Å", "log10_prefactor": 13.0}, {"step": "EtCpH* → EtCpH(g)", "times": "4", "rev-vdW-DF2": [2.24, 2.24, -4.5, -0.5, 2.3], "r²SCAN+rVV10": [2.5, 2.5, -7.2, -2.7, 0.4], "optB88-vdW": [2.19, 2.19, -4.0, -0.1, 2.7], "RPBE": [0.75, 0.75, 11.3, 12.6, 13.1], "log10_prefactor": 19.2}, {"step": "Cl* + H* → HCl*", "times": "3", "rev-vdW-DF2": [1.07, 1.12, 2.1, 4.2, 5.7], "r²SCAN+rVV10": [1.16, 1.21, 1.1, 3.4, 5.0], "optB88-vdW": [1.04, 1.11, 2.3, 4.4, 5.9], "RPBE": [0.94, 1.0, 3.4, 5.3, 6.7], "bonds_at_the_saddle": "Cl–H 1.34 Å", "log10_prefactor": 14.1}, {"step": "HCl* → HCl(g)", "times": "3", "rev-vdW-DF2": [0.49, 0.49, 9.5, 10.2, 10.7], "r²SCAN+rVV10": [0.6, 0.6, 8.3, 9.2, 9.9], "optB88-vdW": [0.49, 0.49, 9.5, 10.2, 10.7], "RPBE": [0.12, 0.12, 13.0, 13.1, 13.1], "log10_prefactor": 14.5}]}]}, "competing_reactions": {"fastest_steps_of_each_reactant_and_ligand": {"Ni(EtCp)2*": [{"step": "Ni(EtCp)2* → Ni(cyclo[C(CHCH3)CHCHCHCH])(EtCp)* + H*", "values": "as above"}, {"step": "Ni(EtCp)2* → Ni(EtCp)* + (EtCp)*", "note": "Its top isn't a converged saddle, but is held where a learned potential's was.", "rev-vdW-DF2": [-2.55, 0.74, 5.6, 6.7, 7.5], "r²SCAN+rVV10": [-2.76, 0.74, 5.5, 6.6, 7.5], "optB88-vdW": [-2.36, 0.83, 4.7, 5.9, 6.8], "RPBE": [-1.74, 1.31, -0.5, 1.6, 3.2], "log10_prefactor": 13.2}, {"step": "Ni(EtCp)2* + H* → Ni(EtCp)* + EtCpH*", "note": "Its top isn't a converged saddle, but is held where a learned potential's was.", "rev-vdW-DF2": [-2.79, 3.0, 4.7, 5.9], "r²SCAN+rVV10": [-2.98, 0.92, 3.5, 5.1, 6.2], "optB88-vdW": [-2.66, 1.03, 2.3, 4.1, 5.4], "RPBE": [-1.97, 1.28, -0.3, 1.9, 3.5], "log10_prefactor": 13.2}, {"step": "Ni(EtCp)2* → Ni(EtCp)2(g)", "rev-vdW-DF2": [2.1, 2.1, -2.2, 1.6, 4.2], "r²SCAN+rVV10": [2.01, 2.01, -1.2, 2.4, 5.0], "optB88-vdW": [2.1, 2.1, -2.1, 1.6, 4.3], "RPBE": [0.35, 0.35, 13.0, 13.1, 13.1], "log10_prefactor": 20.1}], "Si2Cl6*": [{"step": "Si2Cl6* → 2 SiCl3*", "values": "as above"}, {"step": "Si2Cl6* → SiCl2SiCl3* + Cl*", "rev-vdW-DF2": [-1.62, 0.27, 9.5, 10.0, 10.3], "r²SCAN+rVV10": [-1.72, 0.32, 8.9, 9.5, 9.9], "optB88-vdW": [-1.48, 0.31, 9.1, 9.6, 10.0], "RPBE": [-1.23, 0.45, 7.6, 8.4, 9.0], "bonds_at_the_saddle": "Cl–Si 2.10 Å", "log10_prefactor": 12.3}, {"step": "Si2Cl6* → Si2Cl6(g)", "rev-vdW-DF2": [1.1, 1.1, 6.4, 8.3, 9.5], "r²SCAN+rVV10": [1.34, 1.34, 3.8, 6.1, 7.7], "optB88-vdW": [1.19, 1.19, 5.5, 7.5, 8.9], "RPBE": [-0.27, 0.0, 13.0, 13.1, 13.1], "log10_prefactor": 17.9}], "H2*": [{"step": "H2* → 2 H*", "values": "as above"}, {"step": "H2* → H2(g)", "values": "as above"}], "(EtCp)*": [{"step": "(EtCp)* → cyclo[C(CHCH3)CHCHCHCH]* + H*", "rev-vdW-DF2": [-0.07, 8.4, 9.2, 9.7], "r²SCAN+rVV10": [-0.08, 0.54, 8.5, 9.3, 9.8], "optB88-vdW": [0.04, 0.67, 7.2, 8.2, 8.9], "RPBE": [0.12, 0.76, 6.1, 7.3, 8.1], "bonds_at_the_saddle": "C–H 1.67 Å", "log10_prefactor": 14.0}]}, "the_precursor_alone": {"about": "One dose and purge of the precursor on the clean face at 400 °C, in rev-vdW-DF2's simulation.", "gases_given_off_less_taken_up_per_nm2": {"H2(g)": 210, "cyclo[C(CCH2)CHCHCHCH](g)": 140, "Ni(EtCp)2(g)": -71, "cyclo[C(CHCH3)CHCHCHCH](g)": 2.8, "C2H2(g)": 0.036, "CH3CCH(g)": 0.0056}, "left_on_each_nm2": {"Ni*": 3.9, "cyclo[C(C)CHCHCHCH]*": 2.5, "CHCC*": 0.48, "C2*": 0.24, "CHCHC*": 0.087}, "one_of_its_routes": "Ni(EtCp)2(g) → Ni(s) + 2 cyclo[C(CCH2)CHCHCHCH](g) + 3 H2(g)", "steps": [{"step": "Ni(EtCp)2(g) → Ni(EtCp)2*", "values": "as above"}, {"step": "Ni(EtCp)2* → Ni(cyclo[C(CHCH3)CHCHCHCH])(EtCp)* + H*", "values": "as above"}, {"step": "Ni(cyclo[C(CHCH3)CHCHCHCH])(EtCp)* → Ni(EtCp)* + cyclo[C(CHCH3)CHCHCHCH]*", "values": "as above"}, {"step": "Ni(EtCp)* → Ni(cyclo[C(CHCH3)CHCHCHCH])* + H*", "values": "as above"}, {"step": "Ni(cyclo[C(CHCH3)CHCHCHCH])* → Ni* + cyclo[C(CHCH3)CHCHCHCH]*", "values": "as above"}, {"step": "cyclo[C(CHCH3)CHCHCHCH]* → cyclo[C(CHCH2)CHCHCHCH]* + H*", "times": "2", "values": "as above"}, {"step": "cyclo[C(CHCH2)CHCHCHCH]* → cyclo[C(CCH2)CHCHCHCH]* + H*", "times": "2", "rev-vdW-DF2": [0.89, 1.1, 2.6, 4.4, 5.7], "r²SCAN+rVV10": [0.88, 1.1, 2.6, 4.4, 5.7], "optB88-vdW": [1.02, 1.2, 1.5, 3.5, 4.9], "RPBE": [0.99, 1.29, 0.6, 2.7, 4.3], "bonds_at_the_saddle": "C–H 1.96 Å", "log10_prefactor": 14.0}, {"step": "cyclo[C(CCH2)CHCHCHCH]* → cyclo[C(CCH2)CHCHCHCH](g)", "times": "2", "rev-vdW-DF2": [3.0, 3.0, -12.3, -6.8, -3.0], "r²SCAN+rVV10": [3.34, 3.34, -15.9, -9.8, -5.6], "optB88-vdW": [2.8, 2.8, -10.2, -5.1, -1.6], "RPBE": [1.36, 1.36, 5.2, 7.6, 9.3], "log10_prefactor": 19.5}, {"step": "2 H* → H2*", "times": "3", "values": "as above"}, {"step": "H2* → H2(g)", "times": "3", "values": "as above"}, {"step": "Ni* → Ni(s)", "values": "as above"}]}, "by_thermodynamics": {"about": "Each reactant's most favourable overall reaction by itself or with the film, whatever its rate, among the calculated solids and this network's gases, by rev-vdW-DF2's free energy at 300 °C.", "Ni(EtCp)2": {"reaction": "12/7 Ni2Si(s) + Ni(EtCp)2(g) → 1/7 Ni31Si12(s) + 19/2 C(s) + 9/2 CH4(g)", "electronic energy, and free energy at 200, 300 and 400 °C with each gas at 1 bar, in eV": {"rev-vdW-DF2": [-5.95, -8.02, -8.39, -8.75], "r²SCAN+rVV10": [-5.75, -7.82, -8.19, -8.55], "optB88-vdW": [-6.09, -8.16, -8.53, -8.89], "RPBE": [-5.02, -7.09, -7.47, -7.82]}, "agreement": "The functionals agree on the sign at 300 °C, where they differ by up to 1.06 eV, or 13% of its mean size."}, "Si2Cl6": {"reaction": "1/2 Ni2Si(s) + Si2Cl6(g) → NiSi(s) + 3/2 SiCl4(g)", "electronic energy, and free energy at 200, 300 and 400 °C with each gas at 1 bar, in eV": {"rev-vdW-DF2": [-0.29, -0.54, -0.58, -0.63], "r²SCAN+rVV10": [-0.32, -0.58, -0.62, -0.66], "optB88-vdW": [-0.21, -0.47, -0.51], "RPBE": [-0.27, -0.53, -0.57, -0.61]}}, "H2": "none"}, "decomposition_in_the_gas": {"method": "Single points in Gaussian bases in our DFT code, on PBE0-D3(BJ) structures, for the single steps that a search with the learned potential OrbMol-v2 found likeliest. Saddles have transition-state theory's rates, and bonds that break without one a ceiling, from rejoining at every collision. The rates are for 10 Pa of the vapour in 100 Pa of N2, and are forward ones alone, so less is lost where the products rejoin. Surfaces, chains and routes of several steps aren't counted, and can be far faster. Against 5 measured rates of silanes' and aluminium alkyls' eliminations at high pressure, the rates were off by a mean factor of 18.1 in ωB97M-V, 19.8 in PBE0-D3(BJ) and 86.0 in r²SCAN-D4. As free-energy barriers, in ωB97M-V, 8 differences between them of over 0.2 eV (0.68 on average) were 29% off, and 100% had the right sign. So ωB97M-V missed our pass mark (tenfold, with differences under 50% off and 85% right in sign). No transition metal's rate was checked, nor the slowing at low pressure. These rates aren't in the simulation.", "Ni(EtCp)2": {"fastest_at_400_°C": "Ni(EtCp)2 → NiH(EtCp) + cyclo[C(CHCH3)CHCHCHCH]", "log10 of a ceiling on the calculated channels' forward rate per second at 200, 300 and 400 °C": {"ωB97M-V": [-12.8, -8.1, -4.6], "PBE0-D3(BJ)": [-11.4, -7.0, -3.7], "r²SCAN-D4": [-8.5, -4.0, -0.8], "ωB97M(2)": [-11.2, -6.0, -2.4]}}, "Si2Cl6": {"fastest_at_400_°C": "Si2Cl6 → SiCl4 + SiCl2", "log10 of the calculated channels' forward rate per second at 200, 300 and 400 °C": {"ωB97M-V": [-7.2, -3.5, -1.0], "PBE0-D3(BJ)": [-7.7, -3.9, -1.3], "r²SCAN-D4": [-7.7, -4.0, -1.3], "ωB97M(2)": [-8.3, -4.4, -1.7], "CCSD(T)": [-8.8, -4.8, -2.1]}}, "H2": {"fastest_at_400_°C": "H2 → 2 H", "log10 of a ceiling on the calculated channels' forward rate per second at 200, 300 and 400 °C": {"ωB97M-V": [-39.8, -31.6, -25.8], "PBE0-D3(BJ)": [-38.0, -30.1, -24.5], "r²SCAN-D4": [-39.4, -31.3, -25.6], "ωB97M(2)": [-39.8, -31.6, -25.8], "CCSD(T)": [-40.2, -31.9, -26.1]}}}}, "simulated_growth": {"about": "Simulated every 25 °C. Growth is the metal's atoms a nm² in the last cycle, and counts from 0.15. It's unlimited, as in chemical vapour deposition, if it's over 30 or if a dose of the precursor by itself still deposits over a quarter as much after 200 to 1,900 s of it, on the shared steps, which lack any traps or routes that this cycle's add. That deposit may then still be changing, by tenfold or more. What one reactant deposits otherwise is named at about that share, and etching is a net loss of the metal. Such rates assume an endless supply of gas. Self-limited growth needn't be saturated, since the cycle may clear the residues that stop a reactant by itself. A window is where growth is self-limited, the metal's share of the deposit is within 9 at.% of the film's, the precursor doesn't go on depositing with its residues, and no foreign solid is named. One is named only if it's favoured at the end of every dose (in unlimited growth, of the precursor's), among the elements and the incomplete set of compounds, nearly all binary, that were calculated. The face also has to hold over one atom a nm² of each of its foreign elements, even if only in whole ligands, so a solid may be favoured within a window too. Of several, the one that gains most for each of its atoms is named, though another may be more stable. Wherever growth passed those tests as self-limited, up to five cycles were also run with the precursor's dose 100 times as long, and likewise with that of any co-reactant with Al or Zn. The precursor's part of a deposit is its metal, and that co-reactant's is all the rest. Unless that part was then under 4.5 atoms a nm², or under 7.5 times the usual growth, whole runs followed with the dose 10 and 100 times as long, and one that swings gives its mean. A rise from one length to the next is steep if each usual dose's length adds over 0.15 atoms a nm², and over a quarter of the usual growth. Growth doesn't count as self-limited where that part passes 45 atoms a nm² (80 for the precursor on a metal, with a co-reactant of Si or B, or with one of Al or Zn where the precursor alone deposits under 0.15) with or after a steep rise, even if it then levels off. Where the hundredfold dose gave under 45, but over 13.5 and over 22.5 times the usual growth, a dose 1,000 times as long was run too, which counts only if its own rise is steep. All those runs start from the clean face, which a longer dose can poison sooner, so a rise can be missed. The amounts are given up to 400 °C, and not for the further runs. All four functionals put every checked deposition from a halide, a carbonyl or RuO4 too far uphill, by about half of its enthalpy's mean size, so a lack of growth, or etching, may be false even where they agree.", "doubt": "Any metal from the precursor by itself grows at this compound face's rates, though it would soon cover the face, so such growth may be false. At 600 to 625 °C in rev-vdW-DF2 the deposit rises in step with the precursor's dose, though the precursor alone deposits almost nothing. That run has only the shared steps, and may crowd the precursor's own O, N or Si differently, so either result may be false. The precursor's carbon has no sink in the model's main runs, so any that stays shuts the face, and limits the growth by assumption. A lack of deposition by the precursor alone, or a window's upper end, is therefore no sign that it's stable. In the other limit, if its carbon can also become graphite with no barrier, which may be too easy, the precursor alone first goes on depositing at 225 °C in rev-vdW-DF2. Only bare C atoms and chains become graphite, so any other fragments can jam the face, and delay that by over 100 K. Whether rev-vdW-DF2 has a window rests on which adsorbates are assumed to crowd each other.", "rev-vdW-DF2": {"°C": [100, 150, 200, 250, 300, 350, 400], "Ni in a cycle": [0.17, 0.23, 0.33, 0.17, 0.36, 3.5, 33], "Si in a cycle": [0.086, 0.13, 0.32, 0.17, 0.35, 1.8, 2.2], "Ni from the precursor alone, with no sink for its carbon": [0, 0.02, 0.13, 0.64, 0.35, 1.6, 0.48], "Ni from the precursor alone, if its residues can form solids, and its carbon graphite, with no barrier": [0, 0.02, 0.13, 0.7, 0.17, 1.5, 8.3], "atoms a nm² in a cycle with longer doses of Ni(EtCp)2": {"175 °C": {"times as long": [1, 10, 100], "Ni": [0.26, 0.72, 4.8], "Si": [0.26, 0.58, 1.9]}, "375 °C, where a longer dose's amounts are still changing": {"times as long": [1, 10, 100], "Ni": [12, 110, 260], "Si": [2.2, 2.2, 2.2]}}, "still_changing_in_the_last_cycle": "225 to 250 °C", "earlier_cycles_that_did_grow_where_the_last_doesn't,_if_ten_or_more": {"275 °C": 25}, "C left in broken ligands by its first dose": [17, 18, 16, 15, 14, 15, 17], "at_50_°C_where_the_cycles_give_no_growth": {"left_on_each_nm2": {"Ni(cyclo[C(CHCH3)CHCHCHCH])*": 1.8, "SiCl*": 1.6, "Cl*": 1.6, "SiCl2*": 1.1}, "most_limiting_step": "None was confirmed. Making Ni* + cyclo[C(CHCH3)CHCHCHCH]* → Ni(cyclo[C(CHCH3)CHCHCHCH])* ten times faster both ways raises the growth a few cycles later from 0.034 to 0.15, the most of 14 tried that pile up no residue, but that gain fades. Over the last 20 of 200 more cycles the mean growth is 0.026 with that haste, and 0.035 without. No other step was followed so long."}}, "r²SCAN+rVV10": {"outcomes": {"50 to 150 °C": "no growth of Ni2Si", "175 to 200 °C": "no growth of Ni2Si; a dose converts or removes nearly all of the main solid within reach, so the amounts may depend on that assumed depth", "225 to 350 °C": "no growth of Ni2Si", "375 to 650 °C": "self-limited growth"}, "°C": [100, 150, 200, 250, 300, 350, 400], "Ni in a cycle": [0.08, 0.024, 0.031, 0, 0.0086, 0.09, 0.4], "Si in a cycle": [0.04, 0.016, 0.02, 0.016, 0.014, 0.064, 0.27], "Ni from the precursor alone, with no sink for its carbon": [0.0061, 0, 0, 0.021, 0, 0, 0], "Ni from the precursor alone, if its residues can form solids, and its carbon graphite, with no barrier": [0.0061, 0, 0, 0.024, 0, 0, 0], "still_changing_in_the_last_cycle": "225 to 275 °C", "C left in broken ligands by its first dose": [16, 16, 16, 16, 16, 18, 18], "at_350_°C_where_the_cycles_give_no_growth": {"left_on_each_nm2": {"Si*": 7.7, "cyclo[C(C)CHCHCHCH]*": 3.0}, "most_limiting_step": "CHCHCHC(C)CH* → CHCHCH* + CHCC*, in the dose and purge of Si2Cl6. Its barrier on the bare face is 1.47 eV. Made ten times faster both ways, it raises the growth a few cycles later from 0.09 to 0.32, the most of 22 tried that pile up no residue. Over the last 20 of 200 more cycles the mean growth is 0.32 with that haste, and 0.09 without."}}, "optB88-vdW": {"outcomes": {"50 to 125 °C": "no growth of Ni2Si", "150 °C": "self-limited growth", "175 °C": "self-limited growth, off the film's composition", "200 to 300 °C": "unlimited growth, off the film's composition, with solid C favoured", "325 to 350 °C": "unlimited growth, with solid C favoured", "375 to 525 °C": "unlimited growth, off the film's composition, with solid C favoured", "550 to 650 °C": "unlimited growth, off the film's composition, with solid C favoured; the precursor by itself deposits more if its residues can form Ni3C (which is unstable to its elements at 300 °C, and so stands for an impure film)"}, "°C": [100, 150, 200, 250, 300, 350, 400], "Ni in a cycle": [0.12, 0.18, 0.37, 1.3, 0.45, 4.9, 66], "Si in a cycle": [0.059, 0.11, 0.36, 1.2, 0.44, 2.5, 2.4], "Ni from the precursor alone, with no sink for its carbon": [0, 0, 0.13, 1.1, 4.0, 2.6, 26], "Ni from the precursor alone, if its residues can form solids, and its carbon graphite, with no barrier": [0, 0, 0.13, 1.1, 4.2, 3.0, 38], "atoms a nm² in a cycle with longer doses of Ni(EtCp)2": {"175 °C": {"times as long": [1, 10, 100], "Ni": [0.24, 0.72, 3.9], "Si": [0.23, 0.39, 0.6]}}, "still_changing_in_the_last_cycle": "50 to 75 and 275 °C", "earlier_cycles_that_did_grow_where_the_last_doesn't,_if_ten_or_more": {"75 °C": 13}, "C left in broken ligands by its first dose": [18, 18, 18, 16, 14, 14, 12], "at_125_°C_where_the_cycles_give_no_growth": {"left_on_each_nm2": {"SiCl*": 6.1, "cyclo[C(CHCH2)CHCHCHCH]*": 2.3, "Si*": 0.59, "SiCl3*": 0.3}}}, "RPBE": {"outcomes": {"50 to 650 °C": "no growth of Ni2Si"}, "°C": [100, 150, 200, 250, 300, 350, 400], "Ni in a cycle": [0, 0, 0, 0, 0, 0, 0], "Si in a cycle": [0, 0, 0, 0, 0, 0, 0], "Ni from the precursor alone, with no sink for its carbon": [0, 0, 0, 0, 0, 0, 0], "Ni from the precursor alone, if its residues can form solids, and its carbon graphite, with no barrier": [0, 0, 0, 0, 0, 0, 0], "C left in broken ligands by its first dose": [0, 0, 0, 0, 0, 0, 0], "at_400_°C_where_the_cycles_give_no_growth": {"left_on_each_nm2": {"Si*": 0.18, "Ni*": 0.14}, "most_limiting_step": "Ni(EtCp)2* → Ni(cyclo[C(CHCH3)CHCHCHCH])(EtCp)* + H*, in the dose and purge of Ni(EtCp)2. Its barrier on the bare face is 0.57 eV. Made ten times faster both ways, it raises the growth a few cycles later from 0.00069 to 0.0061, the most of 13 tried that pile up no residue. Over the last 20 of 200 more cycles the mean growth is 0.0045 with that haste, and 0.00069 without."}}, "rev-vdW-DF2, if every adsorbate crowds every other": {"50 to 200 °C": "no growth of Ni2Si", "225 to 550 °C": "unlimited growth, off the film's composition, with solid C favoured", "575 to 650 °C": "unlimited growth, off the film's composition, with solid C favoured; the precursor by itself deposits more if its residues can form Ni3C (which is unstable to its elements at 300 °C, and so stands for an impure film)"}, "rev-vdW-DF2, if a metal atom can join or leave the film with one halogen, as at a kink": {"50 °C": "no growth of Ni2Si", "75 to 150 °C": "self-limited growth", "175 °C": "self-limited growth, off the film's composition", "200 to 250 °C": "unlimited growth, off the film's composition, with solid C favoured", "275 °C": "no growth of Ni2Si; the precursor by itself deposits more if its residues can form Ni3C (which is unstable to its elements at 300 °C, and so stands for an impure film)", "300 to 325 °C": "unlimited growth, off the film's composition, with solid C favoured", "350 °C": "unlimited growth, with solid C favoured", "375 °C": "growth, off the film's composition; the deposit rises steeply with a longer dose of Ni(EtCp)2, to several layers", "400 to 500 °C": "unlimited growth, off the film's composition, with solid C favoured", "525 to 550 °C": "unlimited growth, off the film's composition, with solid C favoured; the precursor by itself deposits more if its residues can form Ni3C (which is unstable to its elements at 300 °C, and so stands for an impure film)", "575 °C": "growth, off the film's composition; the deposit rises steeply with a longer dose of Ni(EtCp)2, to several layers; the precursor by itself deposits more if its residues can form Ni3C (which is unstable to its elements at 300 °C, and so stands for an impure film)", "600 to 625 °C": "growth, off the film's composition; the deposit rises steeply with a longer dose of Ni(EtCp)2, to several layers", "650 °C": "unlimited growth, off the film's composition, with solid C favoured"}}, "one_simulated_cycle": {"about": "Cycle 100 of rev-vdW-DF2's simulation at 125 °C, on each nm². Only the largest amounts are given.", "doses": [{"dose": "Ni(EtCp)2", "gases_given_off_less_taken_up": {"H2(g)": 0.35, "Ni(EtCp)2(g)": -0.18, "cyclo[C(CHCH3)CHCHCHCH](g)": 0.0095}, "left_after_its_purge": {"SiCl*": 6.3, "cyclo[C(CHCH2)CHCHCHCH]*": 2.5, "Si*": 0.57, "SiCl2*": 0.24, "Cl*": 0.13, "SiCl3*": 0.057}, "change_in_solids": {"Ni2Si(s)": 0.12, "NiSi(s)": -0.041}}, {"dose": "Si2Cl6", "gases_given_off_less_taken_up": {"Si2Cl6(g)": -0.047}, "left_after_its_purge": {"SiCl*": 6.7, "cyclo[C(CHCH2)CHCHCHCH]*": 2.5, "Si*": 0.3, "SiCl2*": 0.22, "Cl*": 0.1, "SiCl3*": 0.067}, "change_in_solids": {"NiSi(s)": 0.084, "Ni2Si(s)": -0.075, "Ni3Si2(s)": 0.022}}, {"dose": "H2", "gases_given_off_less_taken_up": {"H2(g)": -0.65, "EtCpH(g)": 0.34, "HCl(g)": 0.28, "cyclo[C(CHCH3)CHCHCHCH](g)": 0.0052}, "left_after_its_purge": {"SiCl*": 6.5, "cyclo[C(CHCH2)CHCHCHCH]*": 2.2, "Si*": 0.57, "SiCl2*": 0.21, "Cl*": 0.11}, "change_in_solids": {"NiSi(s)": -0.039, "Ni2Si(s)": 0.034}}]}, "simulated_window_up_to_400_°C": {"rev-vdW-DF2": "75 to 150 °C", "r²SCAN+rVV10": "375 to 400 °C", "optB88-vdW": "150 °C", "RPBE": "none", "agreement": "The functionals disagree on whether there is one.", "rev-vdW-DF2, if every adsorbate crowds every other": "none", "rev-vdW-DF2, if a metal atom can join or leave the film with one halogen, as at a kink": "75 to 150 °C", "what the precursor's own deposition leaves of each window if its carbon can also become graphite with no barrier": {"rev-vdW-DF2": "75 to 150 °C", "r²SCAN+rVV10": "375 to 400 °C", "optB88-vdW": "150 °C"}, "caveat": "Within rev-vdW-DF2's window, a long dose of the precursor by itself favours solid C. It might go on decomposing on that solid, which the model can't show, so a real window may end far lower.", "solids_within_a_cycle": "At 125 °C rev-vdW-DF2 favours solid C after Ni(EtCp)2, by 1.13 eV an atom; and C after Si2Cl6, by 1.39 eV an atom. The model keeps such atoms on top, for another dose to remove, so a real film may be less pure, or that solid.", "self-limited growth, without the window's other conditions": {"rev-vdW-DF2": "75 to 175 °C", "r²SCAN+rVV10": "375 to 400 °C", "optB88-vdW": "150 to 175 °C", "RPBE": "none"}}}